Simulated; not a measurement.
{"film": "amorphous In–Ga–Zn oxide (In:Ga:Zn = 2:3:1)", "defect": "one H in an oxygen vacancy", "method": "Plane-wave PAW DFT in VASP 6.6.1, with the potentials In_d, Ga_d_GW, Zn, O and H, at 450 eV, in a periodic amorphous cell of about 72 metal atoms, made self-consistent at the one k-point (¼, ¼, ¼). Each run begins with a rough one in PBEsol, which in a charged cell gives a BRMIX warning, as it starts from neutral atoms. Every run is a single point at a structure that r²SCAN relaxed in our DFT code, in a cell that a learned potential had quenched. A defect's structure is a minimum from a search about one site. It needn't be the lowest there, nor its charge the stable one. The cell has one defect for about 100 O, and a uniform background cancels any charge. Its O are matched to the perfect film's by the least movement, which also names any vacant site, and a distance from the defect is from the nearest of that site and its H. r²SCAN and LAK are meta-GGAs, and HSE06 is a screened hybrid. A quadrupole coupling, as NMR sees it, is C_Q = eQV_zz/h, where V_zz is the largest principal value in size of the electric field gradient at the nucleus, with the atoms at rest and no spin. η is that tensor's asymmetry, from 0 to 1, and near 1 the sign of C_Q means little. Q is 2.85783 for ²H, −25.58 for ¹⁷O, 772 for ¹¹⁵In, 107 for ⁷¹Ga and 122 for ⁶⁷Zn, in mb (Pyykkö, Mol. Phys. 116, 1328, 2018), the last good to 8%. The cores are frozen, so their polarisation is left out. The atoms described are any H, any hydroxyl's O, the nearest metal to any H on metal and, where electrons are trapped, the nearby metal or pair of metals whose spheres gain most s electrons in r²SCAN. Beside an H, those must also match the metals that hold the electrons in our DFT code. If that leaves no O or no metal, the most changed one is added, which is that within 4 Å whose 1s level the defect moves most, up or down. In, Ga and Zn count as bonded to O within 2.65, 2.35 and 2.5 Å, and to H within 2.45, 2.2 and 2.25, and H to O within 1.3.", "film's_making": "The film is modelled by 8 cubic, periodic and stoichiometric cells of 174 atoms, with no surface and no hydrogen of their own. A learned potential cooled each from a melt, at 10 K/ps from 1,900 to 700 K, at no pressure. r²SCAN relaxed the cells to zero pressure, though a cube keeps a shear stress of about 1 GPa, and aged them: it put a vacancy (neutral, and +2) or a proton at each O, or a hydride beside each metal atom, relaxed, undid that and relaxed again, and kept any form that was over 0.04 eV lower with no O–O or metal–metal bond. A wider search can still find lower ones. A sputtered or ALD film isn't made so, and its structure may differ.", "known_errors": "Against PySCF's r²SCAN with all electrons in 11 small molecules, the gradients at In, Ga and Zn were on average 10 to 12% too small with the usual potentials, and 2 to 4% with semicore ones, which free the next s and p shells. With either they were about 4% too small at O, and 3% too large at H. In four cells of amorphous InGaZnO₄, semicore potentials raised In's by 10%, Ga's by 9% and Zn's by 4%. No value here is corrected for that. In five defects' cells with the usual potentials, a cutoff of 600 eV or four k-points moved an element's in r²SCAN by under 1% on average. No larger cell was tried, and no second code has repeated a film.", "lab_check": "Against seven measured couplings of Zn, Ga and O in crystalline oxides and hydroxides, r²SCAN's median miss was 20%, which misses our bar of 15%, LAK's 20% and HSE06's 18%. r²SCAN's were 20 to 26% too small at three Ga, 43% at the one Zn, and up to 17% too large at three O. With semicore potentials, which we tried afterwards, its median miss was 18%. We found none at In or H, or in a film.", "series": "Quadrupole couplings: single H atoms in oxygen vacancies in amorphous In–Ga–Zn oxide (In:Ga:Zn = 2:3:1)", "cell": {"name": "cell 3, site 101", "atoms_with_no_defect": "In24 Ga36 Zn12 O102", "side_Å": 12.95, "film's_density_g/cm³": 5.81}, "charge": "−1", "hydrogen_is": "H on metal", "metals_about_the_vacant_site_in_the_perfect_film": "Ga2Zn", "atoms_within_4_Å_of_the_defect_or_described_below,_by_their_numbers_in_this_cell,_xyz_in_Å": "the vacant site: -0.51 2.91 -0.68; H 173: 0.00 0.00 0.00; Ga 52: 1.17 -0.39 -0.91; Zn 68: -1.99 2.29 0.09; In 13: 0.13 3.77 1.00; O 142: -2.01 0.32 0.97; Ga 32: -0.74 0.06 2.29; In 15: 0.43 2.76 -2.98; Zn 66: -2.24 -1.03 -0.70; O 80: 0.09 -1.59 2.10; O 163: 2.37 -1.22 0.28; O 81: 1.53 1.28 -1.81; O 88: 0.03 4.72 -2.62; O 78: -1.38 -0.29 -2.35; O 161: 2.17 3.42 0.37; O 119: -1.02 -2.76 -0.52; O 159: 1.14 -1.62 -2.32; O 133: -3.06 3.66 0.87; O 140: -3.20 1.53 -1.34; O 129: -1.67 5.88 -0.56; O 90: 0.43 1.30 2.90; Ga 28: 1.96 -1.61 2.04; Ga 48: 2.74 2.48 -1.06; Ga 25: -0.89 -2.98 1.31; O 72: -1.29 2.15 -3.88; Ga 40: -2.48 1.07 -2.98; O 105: 2.58 3.79 -2.45; Ga 45: -0.19 -1.05 -3.53; Ga 39: -1.22 6.24 -2.33; O 155: 1.05 5.88 1.12; Ga 34: 1.68 5.60 -2.45", "about_this_form": ["Its H is bonded as at charge +1, and metals nearby trap the two further electrons. Except in Ga-rich films with no In, such forms nearly always lie over their site's form at +1 in HSE06, even with the Fermi level at the conduction edge.", "The film doesn't go back once this defect is undone, so its changes include a lasting rearrangement."], "nuclei": [{"nucleus": "²H of atom 173", "is": "an H on metal", "neighbours_(and_how_many_O_each_metal_has)": "Ga at 1.53 Å (3 O); nearest O at 2.26 and 2.64 Å", "C_Q_MHz": {"r²SCAN": 0.086, "LAK": 0.089, "HSE06": 0.086}, "η": {"r²SCAN": 0.05, "LAK": 0.05, "HSE06": 0.05}}, {"nucleus": "¹⁷O of atom 133", "is": "the most changed O within 4 Å", "neighbours_(and_how_many_O_each_metal_has)": "Zn at 1.91 Å (3 O), In at 2.09 Å (5 O), In at 2.10 Å (6 O)", "from_the_defect_Å": 3.07, "in_the_perfect_film": "Zn at 1.96 Å (4 O), In at 2.13 Å (5 O), In at 2.15 Å (6 O)", "moved_from_there_Å": 0.23, "in_the_perfect_film_in_r²SCAN": {"C_Q_MHz": 2.84, "η": 0.9}, "C_Q_MHz": {"r²SCAN": 4.48, "LAK": 4.09, "HSE06": 4.75}, "η": {"r²SCAN": 0.67, "LAK": 0.73, "HSE06": 0.65}}, {"nucleus": "⁷¹Ga of atom 52", "is": "the nearest metal to an H on metal", "neighbours": "O at 1.87, 1.88 and 1.93 Å; H at 1.53 Å; nearest metal Ga at 3.02 Å", "from_the_defect_Å": 1.53, "in_the_perfect_film": "O at 1.87, 1.87, 1.88 and 1.89 Å; nearest metal Ga at 3.06 Å", "moved_from_there_Å": 0.28, "in_the_perfect_film_in_r²SCAN": {"C_Q_MHz": 13.4, "η": 0.55}, "C_Q_MHz": {"r²SCAN": -28.8, "LAK": -28.8, "HSE06": -29.3}, "η": {"r²SCAN": 0.64, "LAK": 0.63, "HSE06": 0.64}}, {"nucleus": "¹¹⁵In of atom 13", "is": "a metal with a share of the trapped electrons", "neighbours": "O at 2.14, 2.17 and 2.30 Å; nearest metal Zn at 2.74 Å", "from_the_defect_Å": 1.99, "in_the_perfect_film": "O at 2.04, 2.10, 2.14 and 2.17 Å; nearest metal Zn at 3.15 Å", "moved_from_there_Å": 0.35, "s_electrons_gained_in_r²SCAN": 0.2, "in_the_perfect_film_in_r²SCAN": {"C_Q_MHz": -355, "η": 0.31}, "C_Q_MHz": {"r²SCAN": -370, "LAK": -376, "HSE06": -392}, "η": {"r²SCAN": 0.84, "LAK": 0.8, "HSE06": 0.8}}], "other_atoms_within_4_Å": {"columns": "the atom (and its neighbours), its distance from the defect in Å, C_Q in MHz in the perfect film in r²SCAN, the same here in r²SCAN, LAK and HSE06, and η here in r²SCAN", "rows": ["Zn 68 (3 O, was 4 O) 1.77 29.2 24.4 24.7 25.0 0.40", "O 142 (Ga2Zn2, was Ga2Zn) 2.26 5.10 -1.24 -1.23 -1.32 0.61", "Ga 32 (4 O) 2.41 16.5 -14.5 -14.7 -15.2 0.25", "In 15 (5 O, was 6 O) 2.50 123 205 200 217 0.40", "Zn 66 (4 O, was 5 O) 2.57 -9.3 11.0 11.2 11.2 0.29", "O 80 (Ga3) 2.64 5.18 6.10 5.76 6.27 0.28", "O 163 (InGa2) 2.68 5.97 5.26 4.83 5.53 0.74", "O 81 (InGa2) 2.69 5.47 5.32 5.03 5.55 0.35", "O 88 (InGa2) 2.71 4.30 4.66 4.26 4.94 0.43", "O 78 (Ga2Zn) 2.74 4.70 4.71 4.41 4.89 0.70", "O 161 (In2Ga) 2.93 4.52 4.50 4.12 4.72 0.52", "O 119 (InGaZn2) 2.99 -2.89 -2.62 -2.47 -2.73 0.98", "O 159 (In2Ga2, was InGa2) 3.05 -3.13 -2.50 -2.42 -2.58 0.77", "O 140 (Ga2Zn) 3.10 4.40 5.47 5.13 5.62 0.53", "O 129 (InGaZn) 3.19 4.18 5.30 5.09 5.48 0.32", "O 90 (InGa2) 3.21 4.88 4.34 4.10 4.50 0.77", "Ga 28 (4 O) 3.25 25.3 20.1 19.9 20.6 0.69", "Ga 48 (4 O) 3.30 20.4 20.2 20.2 21.1 0.44", "Ga 25 (4 O) 3.37 -11.2 12.9 12.9 13.2 0.65", "O 72 (InGaZn) 3.39 4.49 5.01 4.64 5.15 0.29", "Ga 40 (4 O) 3.54 10.1 11.9 12.0 12.5 0.79", "O 105 (InGa3) 3.67 4.62 3.77 3.60 3.88 0.11", "Ga 45 (4 O) 3.68 -16.1 -16.4 -16.5 -17.2 0.31", "Ga 39 (5 O) 3.78 15.0 -15.4 -15.5 -15.9 0.41", "O 155 (In3Zn) 3.80 3.89 3.46 3.26 3.62 0.34", "Ga 34 (5 O) 3.89 -12.3 -11.7 -11.7 -12.2 0.42"]}, "run_times": ["r²SCAN ground state, with core levels and field gradients, in VASP, 2 runs (174 atoms): 511 to 784 s each on 16 vCPUs (AMD EPYC, Intel Xeon).", "LAK ground state, with core levels and field gradients, in VASP (174 atoms): 833 s on 16 vCPUs (Intel Xeon).", "HSE06 ground state, with core levels and field gradients, in VASP (174 atoms): 3,553 s on 16 vCPUs (Intel Xeon)."]}